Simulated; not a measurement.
{"reaction": "SiMe3(NEt2) + NH3 → SiMe2(NH2)(NEt2) + CH4", "what": "Exchange of Me in (diethylamino)trimethylsilane with NH3, in the gas", "ligands": {"Me": "methyl", "NEt2": "diethylamido", "NH2": "amido"}, "about": "Each species is calculated as one uncharged molecule in vacuum, in its lowest form found, whatever its form in a real solid, liquid or vapour. Molecules are chosen to fill series, and some have never been made.", "series": ["Exchange of Me in SiMe3Z with NH3, in the gas", "Exchange of Me in SiMe3(NEt2) with a co-reactant, in the gas"], "method": {"program": "The DFT code, in Gaussian basis sets, with all electrons and scalar relativity (X2C).", "structures": "Shapes, conformers and spins were searched with the learned potential OrbMol-v2. The lowest few of each spin were then relaxed in PBE0-D3(BJ), which also gave the harmonic vibrations. That used x2c-TZVPPall on C and H, and the energies' basis on other atoms.", "energies": "Single points on those structures, each with a search for lower electronic states, in x2c-TZVPPall (quadruple zeta from K on) with added diffuse functions, and with no counterpoise correction. Open shells are unrestricted, and so is a singlet where that lowers it. Each species has the spin that is lowest in ωB97M-V, which is the main method. ωB97M(2) is a double hybrid.", "CCSD(T)": "On restricted Hartree–Fock orbitals, in x2c-TZVPPall, plus MP2's change on going to x2c-QZVPPall with added diffuse functions. Hf to Hg instead have cc-pwCVTZ-PP and cc-pwCVQZ-PP, with core potentials. The valence is correlated, with any shells just under it, and the rest is frozen. It isn't extrapolated to a complete basis.", "thermal_terms": "An ideal gas at 1 bar, of rigid rotors with PBE0-D3(BJ)'s unscaled harmonic vibrations. The entropy of modes under about 100 cm⁻¹ is damped by Grimme's formula. Only one conformer counts, so entropies and free energies of floppy molecules are rough. All the methods share these terms, and the spin–orbit shift.", "charges_and_bond_orders": "Intrinsic charges and spin populations come from the DFT code's own form of intrinsic atomic orbitals, and bond orders are Wiberg–Mayer indices in similar orbitals.", "spin_orbit_coupling": "Only degenerate radicals' first-order lowering is counted, from their PBE0 orbitals, or for a free atom from the DFT code's built-in PBE atom."}, "check_against_measurements": "On 30 measured exchange enthalpies (nearly all the mean, per ligand, of replacing all of a centre's halides, methyls or hydrides with HF or water), ωB97M-V is off by a mean of 5 kJ/mol (11%), and passes the marks that were set beforehand. Its changes between like molecules are 19% off, and 58 of the 58 clear ones have the right sign. The other methods' mean errors are PBE0-D3(BJ) 15% on 32, r²SCAN-D4 10% on 32, ωB97M(2) 9.7%, CCSD(T) 7.6%. Cases that the two ωB97M functionals were probably fitted to don't count for those.", "check_of_the_search": "Of 139 random reactions that were searched again, with 2.5 times the effort and other random starts, 0 of 263 species and 2 of 32 saddles came out over 4 kJ/mol lower. The largest fall in a barrier was 41 kJ/mol (13%). The reaction enthalpies moved by a mean of 0.1 kJ/mol (0.04%). That leaves out 1 whose repeat hadn't ended.", "products_less_reactants": {"enthalpy_at_298_K_kJ_per_mol": {"ωB97M-V": -65.8, "PBE0-D3(BJ)": -61.8, "r²SCAN-D4": -67.2, "ωB97M(2)": -66.8, "CCSD(T)": -67.2}, "agreement": "The 5 values agree on its sign. They span 5 kJ/mol, or 8% of ωB97M-V's.", "its_parts_kJ_per_mol": {"ωB97M-V electronic energy": -65.3, "spin–orbit shift": 0.0, "PBE0-D3(BJ) zero-point energy": -0.1, "heating to 298 K": -0.4}, "PBE0-D3(BJ)_entropy_at_298_K_J_per_mol_K": -11, "ωB97M-V_Gibbs_energy_at_1_bar_kJ_per_mol": {"298 K": -63, "500 K": -61, "700 K": -59}, "D3(BJ)_dispersion's_part_of_PBE0's_value_kJ_per_mol": 1.8}, "barrier": {"path": "One step, in the reactant's spin, in which one molecule of the co-reactant binds to the centre, and passes a hydrogen to the leaving ligand's donor atom. No other mechanism was searched, and one may be faster. Any complex of the two reactants isn't calculated here. Where a Lewis acid meets a base such as NH3 or H2O, the barrier from their complex can be higher by 100 kJ/mol or more.", "search": "It's the lowest found in 40 tries with the learned potential OrbMol-v2, refined in PBE0-D3(BJ). Only the potential's own saddle, which lies close by, was followed downhill to both sides.", "check_against_measurements": "This kind of step is unchecked, as the check had no such case. A check on 9 measured activation energies (of β-hydride elimination from alkyls of B, Al and Ga, and of the decay of SiH4, Si2H6 and GeH4) missed its marks, as only 5 gave a saddle in PBE0. With ωB97M-V added for such saddles, 9 of the same cases give one, and ωB97M-V is off by a mean of 10 kJ/mol (6.3%), and most on Si2H6, whose saddle lies under its products. Its changes between like molecules are 83% off, and too few are clear for a verdict.", "from_the_separate_reactants_to_the_saddle_without_tunnelling": {"enthalpy_at_298_K_kJ_per_mol": {"ωB97M-V": 212.2, "PBE0-D3(BJ)": 203.6, "r²SCAN-D4": 202.5, "ωB97M(2)": 218.3, "CCSD(T)": 217.9}, "agreement": "The 5 values agree on its sign. They span 16 kJ/mol, or 7% of ωB97M-V's.", "its_parts_kJ_per_mol": {"ωB97M-V electronic energy": 218.4, "spin–orbit shift": 0.0, "PBE0-D3(BJ) zero-point energy": -0.9, "heating to 298 K": -5.3}, "PBE0-D3(BJ)_entropy_at_298_K_J_per_mol_K": -163, "ωB97M-V_Gibbs_energy_at_1_bar_kJ_per_mol": {"298 K": 261, "500 K": 294, "700 K": 326}, "D3(BJ)_dispersion's_part_of_PBE0's_value_kJ_per_mol": -14.5}, "saddle_in_PBE0-D3(BJ)": {"imaginary_wavenumber_cm⁻¹": 764, "breaking": [{"bond": "N–H", "length_Å": 1.113, "order": 0.61}, {"bond": "Si–C", "length_Å": 2.478, "order": 0.29}], "forming": [{"bond": "C–H", "length_Å": 1.638, "order": 0.22}, {"bond": "Si–N", "length_Å": 1.917, "order": 0.55}], "moving_hydrogen's_intrinsic_charge_e": 0.32, "centre's_intrinsic_charge_e": 1.3, "atoms_Å": "Si 0.000 0.000 0.000; C -0.476 -0.550 -1.725; H 0.345 -0.390 -2.430; H -1.340 0.011 -2.087; H -0.707 -1.612 -1.738; C 0.918 -2.297 0.148; H 1.392 -2.662 -0.772; H 1.452 -2.769 0.987; H -0.089 -2.724 0.174; C -0.944 -0.484 1.541; H -1.581 0.320 1.910; H -0.277 -0.813 2.340; H -1.577 -1.340 1.299; C 1.203 2.748 -1.803; C -0.229 2.501 -1.333; N -0.358 1.736 -0.111; C -0.181 2.547 1.077; C -1.416 3.350 1.457; H 1.224 3.426 -2.659; H 1.812 3.194 -1.013; H 1.679 1.815 -2.118; H -0.722 3.470 -1.199; H -0.779 2.007 -2.136; H 0.075 1.900 1.922; H 0.674 3.233 0.966; H -1.717 4.021 0.651; H -2.254 2.681 1.661; H -1.231 3.958 2.346; N 1.862 0.168 0.424; H 1.779 -0.941 0.470; H 2.441 0.498 -0.338; H 2.085 0.686 1.265"}}, "rates": {"method": "Transition-state theory for this one path, with no tunnelling or recrossing, for a free precursor molecule in 100 Pa of the co-reactant. It's capped where the step or its reverse would outrun the collisions of hard spheres 5 Å across. Where the two bind by over about 90 kJ/mol, most of the precursor can be held as their complex, and reacts more slowly than this. It's the forward rate alone, in the high-pressure limit, so a small molecule at a reactor's pressure can be far slower, and a surface far faster. The rates aren't checked against measurements, and an error of 10 kJ/mol changes one 8-fold at 300 °C. The methods share their entropies, whose error can be tenfold too, and isn't in the spread.", "200 °C": {"log10_of_the_rate_per_s": {"ωB97M-V": -22.0, "PBE0-D3(BJ)": -21.0, "r²SCAN-D4": -20.9, "ωB97M(2)": -22.6, "CCSD(T)": -22.6}, "spread_across_methods_in_powers_of_ten": 1.7, "in_ωB97M-V": {"set_by": "the saddle", "ΔH_kJ_per_mol": 213, "log10_of_the_prefactor_of_exp(−ΔH/RT)_per_s": 1.5}}, "300 °C": {"log10_of_the_rate_per_s": {"ωB97M-V": -17.8, "PBE0-D3(BJ)": -17.0, "r²SCAN-D4": -16.9, "ωB97M(2)": -18.3, "CCSD(T)": -18.3}, "spread_across_methods_in_powers_of_ten": 1.4, "in_ωB97M-V": {"set_by": "the saddle", "ΔH_kJ_per_mol": 214, "log10_of_the_prefactor_of_exp(−ΔH/RT)_per_s": 1.7}}, "400 °C": {"log10_of_the_rate_per_s": {"ωB97M-V": -14.8, "PBE0-D3(BJ)": -14.2, "r²SCAN-D4": -14.1, "ωB97M(2)": -15.3, "CCSD(T)": -15.3}, "spread_across_methods_in_powers_of_ten": 1.2, "in_ωB97M-V": {"set_by": "the saddle", "ΔH_kJ_per_mol": 214, "log10_of_the_prefactor_of_exp(−ΔH/RT)_per_s": 1.8}}}, "species": [{"species": "SiMe3(NEt2)", "name": "(diethylamino)trimethylsilane", "formula": "C7H19NSi", "spin": "singlet", "starts_relaxed": {"by the learned potential": 36, "by DFT, until clearly higher": 3}, "in_PBE0-D3(BJ)": {"bonds_to_the_centre": [{"ligand": "Me", "count": 3, "distances_Å": {"Si–C": 1.878}, "bond_order": 0.84, "relaxed_force_constant_N_per_m": 275, "ligand's_intrinsic_charge_e": -0.32}, {"ligand": "NEt2", "count": 1, "distances_Å": {"Si–N": 1.729}, "bond_order": 0.85, "relaxed_force_constant_N_per_m": 401, "ligand's_intrinsic_charge_e": -0.35}], "angles_degrees": {"C–Si–C": [108, 109, 110], "C–Si–N": [109, 112]}, "centre's_charge_e": {"intrinsic": 1.28, "Bader": 2.94}, "dipole_moment_D": 0.32, "highest_filled_level_eV": -5.93, "orbital_gap_eV": 5.69, "zero_point_energy_kJ_per_mol": 656.9, "entropy_at_298_K_J_per_mol_K": 484, "strongest_harmonic_infrared_bands_[cm⁻¹,km/mol]": [[852, 158], [862, 114], [1224, 86], [1270, 104], [3120, 133]], "atoms_Å": "Si 0.000 0.000 0.000; C -1.567 -0.393 -0.958; H -1.468 -0.116 -2.010; H -2.422 0.154 -0.552; H -1.801 -1.460 -0.919; C 1.383 -1.047 -0.708; H 1.594 -0.787 -1.748; H 2.304 -0.913 -0.137; H 1.117 -2.107 -0.684; C -0.265 -0.419 1.804; H 0.626 -0.212 2.400; H -0.492 -1.484 1.901; H -1.101 0.134 2.236; C 2.299 2.632 -1.448; C 0.838 2.213 -1.400; N 0.438 1.669 -0.117; C 0.115 2.653 0.892; C -1.288 3.236 0.775; H 2.551 3.064 -2.420; H 2.521 3.380 -0.684; H 2.948 1.773 -1.272; H 0.201 3.066 -1.668; H 0.658 1.465 -2.179; H 0.235 2.204 1.881; H 0.849 3.466 0.848; H -1.451 3.683 -0.207; H -2.042 2.458 0.915; H -1.456 4.010 1.528"}}, {"species": "NH3", "name": "ammonia", "formula": "H3N", "smiles": "N", "spin": "singlet"}, {"species": "SiMe2(NH2)(NEt2)", "name": "amino(diethylamino)dimethylsilane", "formula": "C6H18N2Si", "spin": "singlet", "starts_relaxed": {"by the learned potential": 44, "by DFT, until clearly higher": 3}, "in_PBE0-D3(BJ)": {"bonds_to_the_centre": [{"ligand": "Me", "count": 2, "distances_Å": {"Si–C": 1.873}, "bond_order": 0.83, "relaxed_force_constant_N_per_m": 281, "ligand's_intrinsic_charge_e": -0.33}, {"ligand": "NH2", "count": 1, "distances_Å": {"Si–N": 1.724}, "bond_order": 0.86, "relaxed_force_constant_N_per_m": 373, "ligand's_intrinsic_charge_e": -0.38}, {"ligand": "NEt2", "count": 1, "distances_Å": {"Si–N": 1.722}, "bond_order": 0.85, "relaxed_force_constant_N_per_m": 410, "ligand's_intrinsic_charge_e": -0.35}], "angles_degrees": {"C–Si–C": [109], "C–Si–N": [105, 108, 114, 115], "N–Si–N": [107]}, "centre's_charge_e": {"intrinsic": 1.38, "Bader": 3.02}, "dipole_moment_D": 0.42, "highest_filled_level_eV": -5.99, "orbital_gap_eV": 5.72, "zero_point_energy_kJ_per_mol": 629.9, "entropy_at_298_K_J_per_mol_K": 480, "strongest_harmonic_infrared_bands_[cm⁻¹,km/mol]": [[877, 110], [889, 131], [1273, 96], [3119, 115], [3128, 84]], "atoms_Å": "Si 0.000 0.000 0.000; C 1.157 -1.165 -0.902; H 1.170 -2.157 -0.444; H 2.181 -0.783 -0.902; H 0.845 -1.285 -1.942; C -1.754 -0.630 -0.179; H -2.465 -0.008 0.371; H -1.813 -1.641 0.231; H -2.078 -0.677 -1.221; N 0.592 0.039 1.619; H 0.134 0.595 2.322; H 1.029 -0.772 2.024; C 1.114 3.594 0.473; C 1.252 2.398 -0.455; N 0.032 1.623 -0.577; C -0.956 2.170 -1.482; C -0.686 1.882 -2.953; H 0.318 4.265 0.147; H 2.042 4.170 0.506; H 0.881 3.259 1.485; H 1.589 2.736 -1.444; H 2.044 1.749 -0.071; H -1.017 3.254 -1.331; H -1.940 1.781 -1.214; H -1.432 2.363 -3.590; H -0.715 0.808 -3.147; H 0.297 2.248 -3.255"}}, {"species": "CH4", "name": "methane", "formula": "CH4", "smiles": "C", "spin": "singlet"}], "run_times": ["search over shapes, conformers and spins, with the learned potential OrbMol-v2, 4 runs (4 to 28 atoms): 11 to 143 s each on 4 vCPUs (AMD EPYC, Intel Xeon).", "PBE0-D3(BJ) relaxations and vibrations, in the DFT code, 2 runs (27 to 28 atoms): 122 to 155 s each on 8 vCPUs (AMD EPYC).", "single points in four functionals, with PBE0's charges and bond orders, in the DFT code, 2 runs (27 to 28 atoms): 118 to 122 s each on 8 vCPUs (AMD EPYC).", "PBE0-D3(BJ) relaxations and vibrations, in the DFT code, 2 runs (4 to 5 atoms): 7 s each on 4 vCPUs (AMD EPYC).", "single points in four functionals, with PBE0's charges and bond orders, in the DFT code, 2 runs (4 to 5 atoms): 14 to 15 s each on 4 vCPUs (AMD EPYC).", "CCSD(T) in a triple-zeta basis, and MP2 in a quadruple-zeta one, in the DFT code, 2 runs (28 to 32 atoms): 23 to 36 s each on one H200.", "CCSD(T) in a triple-zeta basis, and MP2 in a quadruple-zeta one, in the DFT code, 2 runs (4 to 5 atoms): 3 to 5 s each on 4 vCPUs (AMD EPYC).", "CCSD(T) in a triple-zeta basis, and MP2 in a quadruple-zeta one, in the DFT code (27 atoms): 461 s on 32 vCPUs (AMD EPYC).", "search for the saddle point, with the learned potential OrbMol-v2 (32 atoms): 919 s on 4 vCPUs (AMD EPYC).", "PBE0-D3(BJ) saddle search and vibrations, in the DFT code (32 atoms): 82 s on 16 vCPUs (AMD EPYC).", "single points in four functionals, with PBE0's charges and bond orders, in the DFT code (32 atoms): 78 s on 16 vCPUs (AMD EPYC)."]}